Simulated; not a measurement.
{"film": "Ni2Al3", "face": "Ni₂Al₃(10-11)", "precursor": "Ni(dmap)2", "co_reactants": ["Al(N(CH3)2)3", "H2"], "abbreviations": {"Hdmap": "1-dimethylamino-2-propanol, C5H13NO", "dmap": "1-dimethylamino-2-propoxide, C5H12NO"}, "about": "A calculated cycle of thermal atomic layer deposition (ALD), in growth on one face of the film itself, so it says nothing of nucleation on another material. Its values are calculated, and use a measurement only where they say so. The precursor and the process may never have been tried, and volatility wasn't calculated. * marks an adsorbed species, (g) a gas and (s) a solid. Formulas show which atoms are joined, and no multiple bonds.", "caveat": "In rev-vdW-DF2's tests of this slab with Cl, CO and an adatom, a finer k-mesh than the energies' moved an energy of adsorption by up to 0.01 eV (0.9%), a wider cell (where the site was the same) by 0.01 eV (0.9%), and more held layers by 0.04 eV (2.9%), where the percentages are of those energies' mean size.", "series": ["Thermal ALD on Ni₂Al₃(10-11) with Al(N(CH3)2)3 and then H2, in which the metal's precursor changes", "Thermal ALD on Ni₂Al₃(10-11) from Ni(dmap)2, in which the co-reactant changes", "Thermal ALD from Ni(dmap)2 and Al(N(CH3)2)3 and then H2, in which the film or its face changes"], "conditions": "Ni(dmap)2 at 10 Pa for 2 s, then Al(N(CH3)2)3 at 100 Pa for 10 s, then H2 at 100 Pa for 10 s, each followed by 5 s in vacuum. Single Al(N(CH3)2)3 units are in equilibrium with larger molecules, which are taken to land as such units with no barrier.", "method": {"slab": "The slab was cut from the crystal at rev-vdW-DF2's lattice (a = 4.023, c = 4.895 Å), and is 8.5 Å thick, with its lowest 56% of atoms held and Al outermost. In rev-vdW-DF2 it had the lowest surface energy of 27 endings of 9 low-index faces that aren't polar, each in its smallest cell, at chemical potentials midway between those of the film's equilibria with its two neighbouring solids.", "dft": "Plane-wave PAW DFT in our DFT code. Each adsorbed fragment and each step was calculated alone on a slab about 11 to 14 Å wide. Learned potentials proposed poses and paths, and rev-vdW-DF2 gave the structures and the adsorbates' harmonic vibrations. r²SCAN+rVV10, optB88-vdW and RPBE are single points on those. optB88-vdW is close kin to rev-vdW-DF2, so their agreement shows little. RPBE has no dispersion, and can leave a molecule unbound on those structures, which acts as a false barrier to its landing, so its kinetics means little for bulky precursors.", "network": "The steps were listed by rule: the loss of each ligand, the scissions of small fragments, chosen transfers of H and of ligands, and the ways to volatile products. A step outside that list may be faster. A metal complex or silane that any of our cycles doses is taken only in the pose in which it lands, even where a step makes it on the face. Some have a form that is lower by 0.2 to about 2 eV, so such a step can be far too slow. A larger ligand breaks down only by the one or two routes that a rough search with the learned potential PET-MAD found easiest, and takes H in one order. That choice matters: for one Ru precursor, adding other cycles' carbon fragments cut the growth 7 to 600 times, and the precursor's own deposition thousands of times. The co-reactant by itself runs on all this cycle's steps, which depend on the precursor's ligands, so its own deposit, and whether growth counts as self-limited, can differ greatly between cycles on one face.", "rates": "Harmonic transition-state theory, on the adsorbates' own modes less a saddle's lowest, with those under 50 cm⁻¹ raised to that, and ideal gases with their full entropy. There's no tunnelling, and equivalent paths count once. Diffusion and a molecule's landing in its adsorbed state are assumed to have no barrier. An atom joins or leaves a solid, with no barrier, as a bare adatom. On a flat face a lone one usually lies well above the solid, so the last ligand may leave more easily at a real step or island. A metal atom can also do so with one of the face's O, as at a kink, and in a further run with one halogen. Either can give etching, which may or may not be real. Where DFT's layers of a compound film's own elements, or of Al or Zn, gather into islands, atoms also pass straight between those and the solids, which can speed etching as well as growth, though a step's values are a lone adatom's. Other atoms first have to leave theirs.", "simulation": "Our own mean-field rate equations, with 15 sites a nm² and nothing fitted to measurements, ran from the clean face for up to 100 cycles. Residues can go on building up for thousands, so even a growth that isn't marked as still changing may later fall, or stop. By-products never return, one with a metal, Si or B but no C or H leaves no faster than its vapour pressure in that functional allows (where it isn't also a reactant, and the calculated solids and 100 Pa of O2 can make it up; RPBE's is often many powers of ten above the others', and can give false etching), and the face keeps its structure. In a cycle, residues stay on top and block the face, and a solid that their chemical potentials favour is only noted. The precursor was also run by itself, on the steps that all its cycles on this face share, and once more with its metal's carbides, nitrides, oxides and phosphides free to grow and one atomic layer of the film within reach. Any carbon of its own can also become graphite, with no barrier, in a third such run, and in no other. In those three its own O, and its N except on a nitride, are crowded as its other fragments are. No other solid has a surface of its own, so the model can miss the growth of an oxide that ends a real window. The cycles ended sooner only where they repeated exactly, or were very slow to integrate. Any others are marked as still changing if their deposit varied by over 5% plus 0.005 atoms a nm² in the last 30, unless they swing. A swing's mean can depend on the time steps. The metal and each calculated compound of the film's two elements can grow, with no barrier to nucleation or to mixing, though a bare metal atom reaches a compound only through its pure solid, and one atomic layer of the earlier film can react in each cycle, or in the whole of a reactant's run by itself. Many windows rest on that depth. Bare foreign adatoms that are under 1e-20 a site name no solid, unless the face also holds islands of them, or bare carbon chains.", "crowding": "A fragment's binding weakens as in DFT's layers of it, or of one with the same two or more atoms other than H, and steeply beyond the densest, which a small cell can make too sharp for a large ligand. Any other, and NH3, is raised by the layer's spreading pressure times its van der Waals footprint, and if it's volatile by at most its binding. Any attraction in DFT's layers is left out, unless single atoms gather into islands. A gas with a calculated vapour pressure counts as volatile above 1e-4 Pa, a sharp switch that can itself start or stop the growth. Only this cycle's own layers lend their curves, so another cycle on this face may crowd the same fragment differently. A molecule that may lie on top of the layer takes almost no room, so one that evaporates slowly can pile up past a layer. A metal complex's saddle is raised as its reactants are, and any other by the mean of its two sides. There are no hydrogen bonds between unlike species, so NH3 and H2O are hindered too much. In 5678 of our rev-vdW-DF2 calculations of a fragment or a saddle in a layer of another, made after this rule was chosen, the mean rise was 0.52 eV, and 0.80 eV by this rule, whose mean error was 0.50 eV (77% of the rises' mean size). 40% of those layers were of O, CO, Cl or F, and 75% on pure metals. A full layer can jam, since a step's products need their whole size in it, which can give a false lack of growth. Growth can be very sensitive to those sizes: making one residue 7% smaller cut one cycle's a hundredfold, and giving fragments that differ only in H their own sizes, in place of one, moved some onsets by over 200 K, in several functionals alike. The model also assumes that H crowds only H, that bare metal atoms crowd only each other, that a co-reactant's own O, N, halogen, Si, B, Al or Zn species crowd only each other (but for O beside a halide or oxide precursor), and that all the rest crowd each other. In DFT's layers those groups do crowd each other. The assumption stands in for a real layer's defects and for reactions on top of it, so the groups' amounts can add up to more than a real face holds. One further run has a single group. Where a layer was calculated in two cells, and its lone fragment binds more strongly in the wider one than in the narrower, that gain is left out, as is any smaller repulsion."}, "checks_against_measurements": ["This model missed our pass mark against published processes (70% of each outcome right, and temperatures within 50 K, better than guessing their median and 75% in order). So did an earlier version, whose cases guided its changes. It ran at its own doses, on flat faces, and is fitted to no case, but wasn't built blind to any. Growth counted, self-limited or not, at any temperature that the paper tried, unless one foreign solid stayed favoured. The figures are rev-vdW-DF2's. Its new cases are too few for a pass. Of 6 processes that grew the metal, it grew it in 3, but all of those are just old cases with one more dose. In 6 that grew an oxide or a nitride, it grew no metal, but nothing else either. For 7 precursors, its temperatures of decomposition were a mean 219 K from the published ones (42% of the absolute temperature; +162 K with its sign), or 120 K (23%; +40 K) if their carbon can become graphite, against 85 K for guessing their median. Many of the published ones are only upper bounds, and one is disputed. On the old cases, which are no test of the changes, it grew the metal in 19 of the 24 that did (RPBE in 4, and rev-vdW-DF2 in 2 if every adsorbate crowds every other), and wrongly in 3 of the 11 that didn't. It was off by 78 K (16%; +58 K) in 18 lowest reported temperatures of growth, against 47 K for guessing, and by 267 K (50%; +255 K) in 8 of decomposition, or 126 K (24%; +37 K) with graphite, against 86 K. Temperatures outside 50 to 650 °C count as those ends, and without graphite 9 of the 15 precursors didn't decompose below 650 °C. Most of the processes that grew the metal burn the ligands of Ru, Rh or Ir, and none confirms the model's growth from a chloride, or of a silicide or an aluminide.", "The model also missed our pass mark on published processes for Co, Cu, Ni, Pt, W and four nitrides, with no silicide or aluminide among them. They were listed beforehand, but the model was then changed after runs on closely related cycles, and a few weren't calculated. In rev-vdW-DF2 it grew the metal in 13 of 15 that did (7 if every adsorbate crowds every other, and 4 in RPBE), though two of those were only a Cu precursor's own decomposition. The count stayed at 13 until more of nitrogen's steps were added, which made it 14, but that came after these results had been seen, so the gain is no test. It grew the metal in just 2 of 12 more that had been set aside as poorer tests. It grew a conducting nitride in 2 of 10 that did, and only from 450 °C. Of 28 that gave an oxide, another nitride or nothing, it wrongly grew the conductor in 11 (4 with that crowding), and nothing in 14. With O₂ or O₃ as the only co-reactant, all 12 processes of Co, Cu, Ni and W really gave oxides, but it gave the metal in 7. It was off by a mean 122 K (23% of the absolute temperature; +89 K with its sign) in 11 lowest reported temperatures of growth, most of all on the nitrides, against 79 K for guessing their median. In 11 temperatures of decomposition, many only bounds and none on Cu or Ni, it was off by 264 K (51%; +264 K), or 135 K (26%; +84 K) with graphite, against 66 K. Those figures count as 650 °C the 2 that didn't grow below that, and the 7 that didn't decompose (1 with graphite).", "Every one was too far uphill in every method, so the methods' spread doesn't show this error. VASP repeated three of them in all but RPBE, and was a further 0.05 to 0.36 eV uphill (2% to 13% of the error). In rev-vdW-DF2, 93 differences between them of over 0.3 eV (5.1 on average) were 15% off, and 95% had the right sign. So rev-vdW-DF2 missed our pass mark (0.5 eV and 15%). For 3 that burn two precursors' ligands, the mean absolute error was 5.53 eV (8.9% of the mean size) in rev-vdW-DF2, 4.46 (7.1%) in r²SCAN+rVV10, 5.67 (9.1%) in optB88-vdW and 4.88 (7.8%) in RPBE. So rev-vdW-DF2 missed our pass mark (the same).", "Against 15 barriers of small molecules on Ru, Rh, Ir and NiAl, derived from measurements (three are those of functionals that match molecular beams, one of them RPBE), the mean absolute error was 0.41 eV (46% of the mean size) in rev-vdW-DF2, 0.50 (55%) in r²SCAN+rVV10, 0.35 (39%) in optB88-vdW and 0.16 (18%) in RPBE. On average rev-vdW-DF2 put the 7 from the gas 0.56 eV (77%) too low, the 5 splittings on the surface 0.29 eV (31%) too low and the 3 recombinations 0.28 eV (22%) too high. In rev-vdW-DF2, 29 differences between them of over 0.2 eV (0.87 on average) were 58% off, and 86% had the right sign. So rev-vdW-DF2 missed our pass mark (0.2 eV and 25%, with differences under 50% off and 85% right in sign). RPBE met it. Trends between faces are barely tested. No measured case had a halogen, a precursor or a large ligand, or was on Mo or a silicide.", "Against 9 binding energies of H, O and small molecules on Ru, Rh and Ir, derived from measurements, the mean absolute error was 0.33 eV (29% of the mean size) in rev-vdW-DF2, 0.49 (43%) in r²SCAN+rVV10, 0.33 (29%) in optB88-vdW and 0.29 (25%) in RPBE. In rev-vdW-DF2, all of them were too strong. RPBE's error is mostly that of NH₃ and two alkanes, which it binds too weakly or not at all. In rev-vdW-DF2, 7 differences between them of over 0.2 eV (0.61 on average) were 25% off, and 100% had the right sign. So rev-vdW-DF2 missed our pass mark (0.2 eV and 25%, with differences under 50% off and 85% right in sign). Trends between faces are barely tested. No measured case had a halogen, a precursor or a large ligand, or was on Mo or a compound."], "this_network": {"fragments": 93, "steps": {"with a saddle": 145, "with no saddle on their lowest proposed path": 1, "with an estimated top": 1}, "layers": 20}, "how_steps_are_given": "Each functional's list is the reaction energy and the barrier (electronic, in eV), and log10 of the rate constant per second at 200, 300 and 400 °C. All are for the bare face, and count from reactants that lie apart, so crowding changes them. A rate is the constant times each reactant's coverage, and a landing's is for one site at its dose's pressure. The bonds and the prefactor are rev-vdW-DF2's, and the prefactor goes with the electronic barrier at 300 °C. The lists of fastest steps rank only scissions, chosen transfers and desorption, and not additions or most other reverse steps, which may be faster.", "cycle": {"simulation": "rev-vdW-DF2's at 275 °C", "outcome": "growth, off the film's composition, with solid C favoured; the deposit rises steeply with a longer dose of Ni(dmap)2, to several layers", "its last cycle's balance for each Ni atom, to two figures, without traces but with side reactions, which an endless supply of gas can make huge": "Ni(dmap)2(g) → 0.031 Ni3Al(s) + 0.91 Ni(s) + 2 CH3N(CH3)CH2C(CH3)O(g) + 0.1 CH3NCH2(g) + 1.1 H2(g)", "route": "One closed route along that cycle's net flows, for one unit of Ni. Others run beside it, so its net reaction needn't be the balance. On balance this route takes up no Al(N(CH3)2)3 and H2.", "net": {"reaction": "Ni(dmap)2(g) → Ni(s) + 2 CH3N(CH3)CH2C(CH3)O(g) + H2(g)", "electronic energy, and free energy at 200, 300 and 400 °C with each gas at 1 bar, in eV": {"rev-vdW-DF2": [1.03, -1.21, -1.61, -2.01], "r²SCAN+rVV10": [1.39, -0.84, -1.24, -1.64], "optB88-vdW": [1.13, -1.11, -1.51, -1.9], "RPBE": [0.17, -2.07, -2.47, -2.86]}, "agreement": "The functionals agree on the sign at 300 °C, where they differ by up to 1.23 eV, or 72% of its mean size.", "by_other_methods": {"about": "Enthalpy at 298 K, partly from measurement. The gases and the solid's free atoms are in each method, in Gaussians, with rev-vdW-DF2's vibrations. The atoms condense by their elements' measured enthalpies of sublimation (CRC Handbook, 2000), and a compound forms from its elements in rev-vdW-DF2. It has no spin–orbit coupling, whose lowering of a heavy atom would put deposition further downhill. No rate or simulation uses it. Against the tabulated enthalpies of 12 reductions of gaseous halides and oxides by H₂, the mean absolute error was 0.46 eV (20% of the mean size) in ωB97M-V, 0.55 (23%) in ωB97M(2) and 0.35 (15%) in CCSD(T). So ωB97M-V missed our pass mark (0.5 eV and 15%). On the 26 reactions by which the slabs' methods were checked, the mean absolute error was 0.72 eV (21% of the mean size) in ωB97M-V, 0.85 (25%) in ωB97M(2) and 0.32 (9.4%) in CCSD(T). On the 3 that burn ligands, the mean absolute error was 1.68 eV (2.7% of the mean size) in ωB97M-V, 1.68 (2.7%) in ωB97M(2) and 0.32 (2.1%) in CCSD(T) (on the 1 that gave a value). No scored case had Rh or Ir. The double hybrid ωB97M(2) can break down on Ni and Co complexes: it gives 4.0 eV for Ni(CO)4 → Ni + 4 CO, over twice CCSD(T)'s 1.9. No scored case had Co.", "enthalpy_at_25_°C_eV": {"CCSD(T)": 1.46, "ωB97M-V": 0.66, "ωB97M(2)": 1.64}}}, "doses": [{"dose": "Ni(dmap)2", "sum": "Ni(dmap)2(g) → Ni(s) + 2 CH3N(CH3)CH2C(CH3)O(g) + H2(g)", "steps": [{"step": "Ni(dmap)2(g) → Ni(dmap)2*", "rev-vdW-DF2": [-5.39, 0.0, 3.7, 3.7, 3.6], "r²SCAN+rVV10": [-5.49, 0.0, 3.7, 3.7, 3.6], "optB88-vdW": [-5.6, 0.0, 3.7, 3.7, 3.6], "RPBE": [-3.44, 0.0, 3.7, 3.7, 3.6]}, {"step": "Ni(dmap)2* → Ni(dmap)* + dmap*", "rev-vdW-DF2": [-0.92, 0.33, 9.7, 10.3, 10.7], "r²SCAN+rVV10": [-0.83, 0.47, 8.2, 9.1, 9.7], "optB88-vdW": [-0.9, 0.3, 10.0, 10.6, 11.0], "RPBE": [-1.13, 0.45, 8.4, 9.3, 9.8], "log10_prefactor": 13.2}, {"step": "Ni(dmap)* → Ni(CH3N(CH3)CH2C(CH3)O)* + H*", "times": "2", "rev-vdW-DF2": [0.43, 1.5, -0.5, 1.9, 3.7], "r²SCAN+rVV10": [0.46, 1.49, -0.5, 1.9, 3.7], "optB88-vdW": [0.37, 1.47, -0.3, 2.1, 3.8], "RPBE": [0.55, -1.5, 1.1, 3.0], "log10_prefactor": 15.1}, {"step": "Ni(CH3N(CH3)CH2C(CH3)O)* → Ni* + CH3N(CH3)CH2C(CH3)O*", "times": "2", "rev-vdW-DF2": [-0.29, 3.9, 5.3, 6.3], "r²SCAN+rVV10": [-0.16, 0.85, 3.1, 4.7, 5.8], "optB88-vdW": [-0.31, 0.81, 3.6, 5.0, 6.1], "RPBE": [-0.24, 0.99, 1.7, 3.5, 4.7], "log10_prefactor": 12.2}, {"step": "Ni* + dmap* → Ni(dmap)*", "rev-vdW-DF2": [-0.2, 0.61, 6.4, 7.5, 8.3], "r²SCAN+rVV10": [-0.34, 0.56, 6.9, 7.9, 8.6], "optB88-vdW": [-0.18, 0.62, 6.3, 7.4, 8.2], "RPBE": [-0.25, 0.69, 5.4, 6.7, 7.6], "log10_prefactor": 12.8}, {"step": "CH3N(CH3)CH2C(CH3)O* → CH3N(CH3)CH2C(CH3)O(g)", "times": "2", "rev-vdW-DF2": [3.17, 3.17, -12.5, -6.8, -2.8], "r²SCAN+rVV10": [3.34, 3.34, -14.4, -8.3, -4.1], "optB88-vdW": [3.31, 3.31, -14.0, -8.0, -3.8], "RPBE": [1.73, 1.73, 2.8, 5.8, 7.9], "log10_prefactor": 21.1}, {"step": "2 H* → H2*", "rev-vdW-DF2": [0.8, 1.05, 2.4, 4.2, 5.6], "r²SCAN+rVV10": [0.92, 1.19, 0.9, 3.0, 4.5], "optB88-vdW": [0.87, 1.13, 1.5, 3.5, 5.0], "RPBE": [0.73, 1.05, 2.3, 4.2, 5.6], "log10_prefactor": 13.4}, {"step": "H2* → H2(g)", "rev-vdW-DF2": [0.05, 0.05, 11.5, 11.4, 11.3], "r²SCAN+rVV10": [0.05, 0.05, 11.5, 11.4, 11.3], "optB88-vdW": [0.06, 0.06, 11.3, 11.3, 11.2], "RPBE": [-0.01, 0.0, 12.1, 11.9, 11.8], "log10_prefactor": 11.8}, {"step": "Ni* → Ni(s)", "reaction_energy_eV": {"rev-vdW-DF2": 0.06, "r²SCAN+rVV10": -0.2, "optB88-vdW": 0.13, "RPBE": 0.2}}]}]}, "competing_reactions": {"fastest_steps_of_each_reactant_and_ligand": {"Ni(dmap)2*": [{"step": "Ni(dmap)2* → Ni(dmap)* + dmap*", "values": "as above"}, {"step": "Ni(dmap)2* → Ni(CH3N(CH3)CH2C(CH3)O)(dmap)* + H*", "rev-vdW-DF2": [0.22, 1.42, 0.5, 2.9, 4.5], "r²SCAN+rVV10": [0.25, 1.42, 0.6, 2.9, 4.6], "optB88-vdW": [0.17, 1.41, 0.7, 3.0, 4.6], "RPBE": [0.52, 1.49, -0.2, 2.3, 4.0], "log10_prefactor": 15.4}, {"step": "Ni(dmap)2* + H* → Ni(dmap)* + Hdmap*", "rev-vdW-DF2": [0.8, 1.86, -5.8, -2.4, 0.0], "r²SCAN+rVV10": [0.94, 2.07, -8.0, -4.2, -1.6], "optB88-vdW": [0.95, 1.97, -6.9, -3.4, -0.8], "RPBE": [0.49, 1.87, -6.0, -2.6, -0.2], "log10_prefactor": 13.9}, {"step": "Ni(dmap)2* → Ni(dmap)2(g)", "rev-vdW-DF2": [5.39, 5.39, -37.8, -28.0, -21.1], "r²SCAN+rVV10": [5.49, 5.49, -38.9, -28.9, -21.8], "optB88-vdW": [5.6, 5.6, -40.1, -29.8, -22.6], "RPBE": [3.44, 3.44, -17.0, -10.8, -6.4], "log10_prefactor": 19.4}], "Al(N(CH3)2)3*": [{"step": "Al(N(CH3)2)3* → Al(N(CH3)2)2* + N(CH3)2*", "rev-vdW-DF2": [-0.27, 0.89, 4.2, 5.8, 6.9], "r²SCAN+rVV10": [-0.32, 0.87, 4.5, 6.0, 7.1], "optB88-vdW": [-0.15, 0.94, 3.7, 5.4, 6.5], "RPBE": [-0.21, 0.92, 3.9, 5.5, 6.7], "log10_prefactor": 13.6}, {"step": "Al(N(CH3)2)3* → Al(N(CH3)2)3(g)", "rev-vdW-DF2": [3.16, 3.16, -13.7, -8.0, -4.0], "r²SCAN+rVV10": [3.33, 3.33, -15.5, -9.5, -5.3], "optB88-vdW": [3.27, 3.27, -14.9, -9.0, -4.9], "RPBE": [3.2, 5.9, 7.9], "log10_prefactor": 19.8}], "H2*": [{"step": "H2* → H2(g)", "values": "as above"}, {"step": "H2* → 2 H*", "rev-vdW-DF2": [-0.8, 0.24, 8.2, 8.4, 8.6], "r²SCAN+rVV10": [-0.92, 0.27, 7.9, 8.2, 8.4], "optB88-vdW": [-0.87, 0.26, 8.0, 8.3, 8.5], "RPBE": [-0.73, 0.32, 7.3, 7.7, 8.0], "log10_prefactor": 10.6}], "dmap*": [{"step": "dmap* → CH3CHCH2N(CH3)CH3* + O*", "rev-vdW-DF2": [-1.6, 1.25, 1.2, 3.4, 4.9], "r²SCAN+rVV10": [-1.72, 1.27, 1.0, 3.2, 4.8], "optB88-vdW": [-1.67, 1.22, 1.6, 3.7, 5.2], "RPBE": [-1.5, 1.42, -0.6, 1.9, 3.7], "log10_prefactor": 14.4}, {"step": "dmap* → CH3N(CH3)CH2C(CH3)O* + H*", "rev-vdW-DF2": [-0.05, -1.5, 1.1, 3.0], "r²SCAN+rVV10": [-0.04, -2.4, 0.4, 2.3], "optB88-vdW": [-0.12, -1.7, 1.0, 2.9], "RPBE": [0.05, 1.6, -1.8, 0.9, 2.8], "log10_prefactor": 15.0}], "N(CH3)2*": [{"step": "N(CH3)2* → CH3NCH2* + H*", "rev-vdW-DF2": [-0.18, 1.07, 3.3, 5.1, 6.4], "r²SCAN+rVV10": [-0.17, 1.13, 2.7, 4.6, 6.0], "optB88-vdW": [-0.26, 1.03, 3.8, 5.5, 6.7], "RPBE": [-0.09, 1.1, 3.1, 4.9, 6.2], "log10_prefactor": 14.5}]}, "the_precursor_alone": {"about": "One dose and purge of the precursor on the clean face at 400 °C, in rev-vdW-DF2's simulation.", "gases_given_off_less_taken_up_per_nm2": {"CH3N(CH3)CH2C(CH3)O(g)": 8100, "H2(g)": 4100, "Ni(dmap)2(g)": -4100, "CH3CHCHN(CH3)CH3(g)": 9.1, "CH3NCH2(g)": 2.1, "CH3CHCH2(g)": 1.9, "Hdmap(g)": 0.79}, "left_on_each_nm2": {"Ni*": 12, "O*": 11, "CH2CC*": 0.2, "CH3NCH*": 0.18, "CH*": 0.1, "CHCHCH*": 0.098}, "one_of_its_routes": "Ni(dmap)2(g) → Ni(s) + 2 CH3N(CH3)CH2C(CH3)O(g) + H2(g)", "steps": [{"step": "Ni(dmap)2(g) → Ni(dmap)2*", "values": "as above"}, {"step": "Ni(dmap)2* → Ni(dmap)* + dmap*", "values": "as above"}, {"step": "Ni(dmap)* → Ni(CH3N(CH3)CH2C(CH3)O)* + H*", "times": "2", "values": "as above"}, {"step": "Ni(CH3N(CH3)CH2C(CH3)O)* → Ni* + CH3N(CH3)CH2C(CH3)O*", "times": "2", "values": "as above"}, {"step": "Ni* + dmap* → Ni(dmap)*", "values": "as above"}, {"step": "CH3N(CH3)CH2C(CH3)O* → CH3N(CH3)CH2C(CH3)O(g)", "times": "2", "values": "as above"}, {"step": "2 H* → H2*", "values": "as above"}, {"step": "H2* → H2(g)", "values": "as above"}, {"step": "Ni* → Ni(s)", "values": "as above"}]}, "by_thermodynamics": {"about": "Each reactant's most favourable overall reaction by itself or with the film, whatever its rate, among the calculated solids and this network's gases, by rev-vdW-DF2's free energy at 300 °C.", "Ni(dmap)2": {"reaction": "13/3 Ni2Al3(s) + Ni(dmap)2(g) → 2/3 Al2O3(s) + 29/3 NiAl(s) + 2 AlN(s) + 4 C(s) + 6 CH4(g)", "electronic energy, and free energy at 200, 300 and 400 °C with each gas at 1 bar, in eV": {"rev-vdW-DF2": [-15.43, -19.27, -19.95, -20.61], "r²SCAN+rVV10": [-16.45, -20.3, -20.97, -21.64], "optB88-vdW": [-15.83, -19.67, -20.35, -21.01], "RPBE": [-14.55, -18.4, -19.07, -19.74]}, "agreement": "The functionals agree on the sign at 300 °C, where they differ by up to 1.90 eV, or 9% of its mean size."}, "Al(N(CH3)2)3": {"reaction": "4 Ni2Al3(s) + [Al(N(CH3)2)3]2(g) → 8 NiAl(s) + 6 AlN(s) + 3 C(s) + 9 CH4(g)", "electronic energy, and free energy at 200, 300 and 400 °C with each gas at 1 bar, in eV": {"rev-vdW-DF2": [-16.7, -22.25, -23.23, -24.19], "r²SCAN+rVV10": [-18.12, -23.66, -24.64, -25.6], "optB88-vdW": [-17.19, -22.74, -23.72, -24.68], "RPBE": [-16.14, -21.69, -22.67, -23.63]}, "agreement": "The functionals agree on the sign at 300 °C, where they differ by up to 1.97 eV, or 8% of its mean size."}, "H2": "none"}, "decomposition_in_the_gas": {"method": "Single points in Gaussian bases in our DFT code, on PBE0-D3(BJ) structures, for the single steps that a search with the learned potential OrbMol-v2 found likeliest. Saddles have transition-state theory's rates, and bonds that break without one a ceiling, from rejoining at every collision. The rates are for 10 Pa of the vapour in 100 Pa of N2, and are forward ones alone, so less is lost where the products rejoin. Surfaces, chains and routes of several steps aren't counted, and can be far faster. Against 5 measured rates of silanes' and aluminium alkyls' eliminations at high pressure, the rates were off by a mean factor of 18.1 in ωB97M-V, 19.8 in PBE0-D3(BJ) and 86.0 in r²SCAN-D4. As free-energy barriers, in ωB97M-V, 8 differences between them of over 0.2 eV (0.68 on average) were 29% off, and 100% had the right sign. So ωB97M-V missed our pass mark (tenfold, with differences under 50% off and 85% right in sign). No transition metal's rate was checked, nor the slowing at low pressure. These rates aren't in the simulation.", "Ni(dmap)2": {"fastest_at_400_°C": "Ni(dmap)2 → NiH(dmap) + CH3N(CH3)CH2C(CH3)O", "doubts": ["Some of these results are doubtful; see the notes after them."], "log10 of the calculated channels' forward rate per second at 200, 300 and 400 °C": {"ωB97M-V": [-4.7, -1.4, 0.9], "PBE0-D3(BJ)": [-3.3, -0.3, 1.9], "r²SCAN-D4": [-3.3, 0.2, 2.5], "ωB97M(2)": [-8.7, -3.2, 0.1], "CCSD(T)": [-6.8, -1.6, 0.8]}, "notes_on_the_results": {"doubts": ["The total lacks Ni(dmap)2 → Ni(dmap)(CH3) + CH3N(CH3)CH2CHO, which has no rate but may be faster.", "The fastest channel, Ni(dmap)2 → NiH(dmap) + CH3N(CH3)CH2C(CH3)O, needs a change of spin, so its real rate may be lower by many powers of ten.", "ωB97M-V's energy of Ni(dmap)2 → NiH(dmap) + CH3N(CH3)CH2C(CH3)O is 44 kJ/mol below CCSD(T)'s 293 (both electronic), so the main value is unsure.", "The energy of Ni(dmap)2 → NiH(dmap) + CH3N(CH3)CH2C(CH3)O by ωB97M(2) lies 49 kJ/mol outside the other functionals' 243 to 262 (all electronic). Either side may be wrong."]}}, "Al(N(CH3)2)3": {"fastest_at_400_°C": "Al(N(CH3)2)3 → AlH(N(CH3)2)2 + CH3NCH2", "doubts": ["These are the rates of the route through single Al(N(CH3)2)3 alone, and neither the vapour's rate nor a ceiling on it: at 300 °C it's mostly oligomers, which may decompose far faster by themselves.", "Some of these results are doubtful; see the notes after them."], "log10 of the calculated channels' forward rate per second at 200, 300 and 400 °C": {"ωB97M-V": [-10.5, -5.0, -1.2], "PBE0-D3(BJ)": [-9.6, -4.3, -0.5], "r²SCAN-D4": [-8.3, -3.2, 0.4], "ωB97M(2)": [-10.5, -5.0, -1.2], "CCSD(T)": [-10.8, -5.3, -1.4]}, "notes_on_the_results": {"doubts": ["The splitting of Al2(N(CH3)2)6 isn't counted as decomposition. In ωB97M-V, under 0.1% of the formula units in 10 Pa are single Al(N(CH3)2)3 at 100 °C, and 16.8% at 400 °C. The total lacks their reactions with each other, and the oligomers' own channels."]}}, "H2": {"fastest_at_400_°C": "H2 → 2 H", "log10 of a ceiling on the calculated channels' forward rate per second at 200, 300 and 400 °C": {"ωB97M-V": [-39.8, -31.6, -25.8], "PBE0-D3(BJ)": [-38.0, -30.1, -24.5], "r²SCAN-D4": [-39.4, -31.3, -25.6], "ωB97M(2)": [-39.8, -31.6, -25.8], "CCSD(T)": [-40.2, -31.9, -26.1]}}}}, "simulated_growth": {"about": "Simulated every 25 °C. Growth is the metal's atoms a nm² in the last cycle, and counts from 0.15. It's unlimited, as in chemical vapour deposition, if it's over 30 or if a dose of the precursor by itself still deposits over a quarter as much after 200 to 1,900 s of it, on the shared steps, which lack any traps or routes that this cycle's add. That deposit may then still be changing, by tenfold or more. What one reactant deposits otherwise is named at about that share, and etching is a net loss of the metal. Such rates assume an endless supply of gas. Self-limited growth needn't be saturated, since the cycle may clear the residues that stop a reactant by itself. A window is where growth is self-limited, the metal's share of the deposit is within 9 at.% of the film's, the precursor doesn't go on depositing with its residues, and no foreign solid is named. One is named only if it's favoured at the end of every dose (in unlimited growth, of the precursor's), among the elements and the incomplete set of compounds, nearly all binary, that were calculated. The face also has to hold over one atom a nm² of each of its foreign elements, even if only in whole ligands, so a solid may be favoured within a window too. Of several, the one that gains most for each of its atoms is named, though another may be more stable. Where the cycles swing, and no solid passes that test in all of them, one that passes it in over half of them is named. Wherever growth passed those tests as self-limited, up to five cycles were also run with the precursor's dose 100 times as long, and likewise with that of any co-reactant with Al or Zn. The precursor's part of a deposit is its metal, and that co-reactant's is all the rest. Unless that part was then under 4.5 atoms a nm², or under 7.5 times the usual growth, whole runs followed with the dose 10 and 100 times as long, and one that swings gives its mean. A rise from one length to the next is steep if each usual dose's length adds over 0.15 atoms a nm², and over a quarter of the usual growth. Growth doesn't count as self-limited where that part passes 45 atoms a nm² (80 for the precursor on a metal, with a co-reactant of Si or B, or with one of Al or Zn where the precursor alone deposits under 0.15) with or after a steep rise, even if it then levels off. Where the hundredfold dose gave under 45, but over 13.5 and over 22.5 times the usual growth, a dose 1,000 times as long was run too, which counts only if its own rise is steep. All those runs start from the clean face, which a longer dose can poison sooner, so a rise can be missed. The amounts are given up to 400 °C, and not for the further runs. All four functionals put every checked deposition from a halide, a carbonyl or RuO4 too far uphill, by about half of its enthalpy's mean size, so a lack of growth, or etching, may be false even where they agree.", "doubt": "Any metal from the precursor by itself grows at this compound face's rates, though it would soon cover the face, so such growth may be false. As the precursor lands, a ligand already lets go of much of its hold on the metal, so its binding includes that, and its first barriers aren't those of the whole molecule. Whether a search finds such a form is partly chance, and can make similar precursors' binding differ by over 2 eV. The precursor's carbon has no sink in the model's main runs, so any that stays shuts the face, and limits the growth by assumption. A lack of deposition by the precursor alone, or a window's upper end, is therefore no sign that it's stable. In the other limit, if its carbon can also become graphite with no barrier, which may be too easy, the precursor alone first goes on depositing at 225 °C in rev-vdW-DF2. Only bare C atoms and chains become graphite, so any other fragments can jam the face, and delay that by over 100 K. Growth counts as self-limited at 325 to 375 and 525 to 650 °C in rev-vdW-DF2; 600 to 650 °C in r²SCAN+rVV10; 550 to 650 °C in optB88-vdW, though it's unlimited at a lower temperature. Only thresholds tell the two apart, so it may still rise in step with the dose. At 125 °C in RPBE the cycles don't settle, but swing, and their mean is given. Such swings need the model's uniform layer, and may not be real. Near or below the simulated amounts of O*, DFT's layers rebuild the face or react, so their saturation is unsure, and a real face may go on reacting.", "rev-vdW-DF2": {"outcomes": {"50 to 100 °C": "no growth of Ni2Al3, with solid Al2O3 favoured", "125 to 175 °C": "no growth of Ni2Al3, with solid C favoured", "275 °C": "growth, off the film's composition, with solid C favoured; the deposit rises steeply with a longer dose of Ni(dmap)2, to several layers", "300 °C": "unlimited growth, off the film's composition, with solid C favoured", "325 to 375 °C": "self-limited growth, off the film's composition, with solid C favoured", "400 °C": "growth, off the film's composition, with solid C favoured; the co-reactant by itself, from the clean face, goes on depositing its own metal", "425 °C": "unlimited growth, off the film's composition, with solid C favoured; the co-reactant by itself, from the clean face, goes on depositing its own metal; the precursor by itself deposits more if its residues can form Ni3C (which is unstable to its elements at 300 °C, and so stands for an impure film)", "450 °C": "no growth of Ni2Al3, with solid C favoured; the co-reactant by itself, from the clean face, goes on depositing its own metal", "475 °C": "no growth of Ni2Al3, with solid Al2O3 favoured; the co-reactant by itself, from the clean face, goes on depositing its own metal", "500 °C": "growth, off the film's composition, with solid Al2O3 favoured; the co-reactant by itself, from the clean face, goes on depositing its own metal", "525 °C": "self-limited growth, off the film's composition, with solid Al2O3 favoured", "550 to 625 °C": "self-limited growth, with solid Al2O3 favoured", "650 °C": "self-limited growth, with solid Al2O3 favoured; a dose converts or removes nearly all of the main solid within reach, so the amounts may depend on that assumed depth"}, "°C": [100, 150, 200, 250, 300, 350, 400], "Ni in a cycle": [0, 0.024, 0.27, 5.3, 38, 0.29, 0.5], "Al in a cycle": [0, 0, 0, 0.21, 1.6, 0.028, 0.073], "Ni from the precursor alone, with no sink for its carbon": [0, 0.018, 0.011, 0.32, 0.053, 0.023, 0.068], "the same if its residues can form solids": [0, 0.018, 0.011, 0.3, 0.038, 0.023, 0.1], "Ni from the precursor alone, if its residues can form solids, and its carbon graphite, with no barrier": [0, 0.018, 0.023, 1.5, 0.17, 0.023, 0.1], "atoms from Al(N(CH3)2)3 alone, in one dose after a long exposure of the clean face": [0, 0, 0, 0, 0, 0.029, 0.57], "atoms a nm² in a cycle with longer doses of Ni(dmap)2": {"200 °C": {"times as long": [1, 10, 100], "Ni": [0.27, 1.5, 9.3]}, "225 °C, where a longer dose's amounts are still changing": {"times as long": [1, 10, 100, 1000], "Ni": [1.5, 8.7, 44, 26], "Al": [0.095, 0.021, 0, 0]}, "250 °C, where a longer dose's amounts are still changing": {"times as long": [1, 10, 100], "Ni": [5.3, 34, 38], "Al": [0.21, 0.078, 0]}, "275 °C, where a longer dose's amounts are still changing": {"times as long": [1, 10, 100], "Ni": [16, 52, 24], "Al": [0.48, 0.22, 0.0065]}, "350 °C, where a longer dose's amounts are still changing": {"times as long": [1, 10, 100], "Ni": [0.29, 0.68, 1.9], "Al": [0.028, 0, 0]}, "375 °C, where a longer dose's amounts are still changing": {"times as long": [1, 10, 100], "Ni": [0.5, 1.2, 3.3], "Al": [0.058, 0.0091, 0]}}, "atoms a nm² in a cycle with longer doses of Al(N(CH3)2)3": {"350 °C, where a longer dose's amounts are still changing": {"times as long": [1, 10, 100], "Ni": [0.29, 0.31, 0.73], "Al": [0.028, 0.1, 0.44]}, "375 °C, where a longer dose's amounts are still changing": {"times as long": [1, 10, 100], "Ni": [0.5, 0.64, 1.1], "Al": [0.058, 0.22, 0.87]}}, "still_changing_in_the_last_cycle": "125 to 175 and 300 to 500 °C", "earlier_cycles_that_did_grow_where_the_last_doesn't,_if_ten_or_more": {"150 °C": 12}, "C left in broken ligands by its first dose": [0, 0, 3.8, 10, 10, 8.0, 1.5], "at_175_°C_where_the_cycles_give_no_growth": {"left_on_each_nm2": {"CH2*": 7.3, "Ni*": 5.7, "Al(N(CH3)2)3*": 1.3, "CH*": 1.2}, "most_limiting_step": "dmap* → CH3N(CH3)CH2C(CH3)O* + H*, in the dose and purge of Ni(dmap)2. Made ten times faster both ways, it raises the growth a few cycles later from 0.03 to 0.14, the most of 16 tried that pile up no residue. Over the last 20 of 200 more cycles the mean growth is 0.048 with that haste, and 0.0073 without."}}, "r²SCAN+rVV10": {"outcomes": {"50 to 125 °C": "no growth of Ni2Al3, with solid Al2O3 favoured", "150 to 200 °C": "no growth of Ni2Al3, with solid C favoured", "225 to 350 °C": "self-limited growth, off the film's composition, with solid C favoured", "375 °C": "no growth of Ni2Al3, with solid C favoured", "400 °C": "self-limited growth, off the film's composition, with solid C favoured", "425 to 450 °C": "growth, off the film's composition, with solid C favoured; the co-reactant by itself, from the clean face, goes on depositing its own metal", "475 °C": "no growth of Ni2Al3, with solid Al2O3 favoured; the co-reactant by itself, from the clean face, goes on depositing its own metal", "500 °C": "unlimited growth, off the film's composition, with solid Al2O3 favoured; the co-reactant by itself, from the clean face, goes on depositing its own metal", "525 to 550 °C": "unlimited growth, with solid Al2O3 favoured; the co-reactant by itself, from the clean face, goes on depositing its own metal", "575 °C": "growth, with solid Al2O3 favoured; a dose converts or removes nearly all of the main solid within reach, so the amounts may depend on that assumed depth; the co-reactant by itself, from the clean face, goes on depositing its own metal", "600 to 650 °C": "self-limited growth, with solid Al2O3 favoured"}, "°C": [100, 150, 200, 250, 300, 350, 400], "Ni in a cycle": [0, 0, 0.035, 1.4, 6.2, 0.5, 0.32], "Al in a cycle": [-0.0081, 0, -0.0053, 0, 0.022, 0.072, 0.074], "Ni from the precursor alone, with no sink for its carbon": [-0.012, 0.017, 0.028, 0.086, 0.0091, 0.0094, 0.017], "Ni from the precursor alone, if its residues can form solids, and its carbon graphite, with no barrier": [-0.012, 0.017, 0.028, 0.17, 0.014, 0.0094, 0.02], "atoms a nm² in a cycle with longer doses of Ni(dmap)2": {"225 °C, where a longer dose's amounts are still changing": {"times as long": [1, 10, 100], "Ni": [0.45, 3.8, 2.9], "Al": [0.013, 0, 0]}, "250 °C, where a longer dose's amounts are still changing": {"times as long": [1, 10, 100], "Ni": [1.4, 3.8, 1.6]}, "400 °C, where a longer dose's amounts are still changing": {"times as long": [1, 10, 100], "Ni": [0.32, 0.72, 1.6], "Al": [0.074, 0.018, 0.0052]}}, "atoms a nm² in a cycle with longer doses of Al(N(CH3)2)3": {"350 °C, where a longer dose's amounts are still changing": {"times as long": [1, 10, 100], "Ni": [0.5, 1.3, 1.2], "Al": [0.072, 0.55, 1.5]}, "400 °C, where a longer dose's amounts are still changing": {"times as long": [1, 10, 100], "Ni": [0.32, 0.61, 1.3], "Al": [0.074, 0.23, 1.4]}}, "still_changing_in_the_last_cycle": "275 to 500 °C", "where_the_film_loses_almost_only_Al,_which_can't_last": "100 °C", "earlier_cycles_that_did_grow_where_the_last_doesn't,_if_ten_or_more": {"150 °C": 18, "375 °C": 79}, "where_the_layer_swings_from_cycle_to_cycle_so_that_the_last_ones'_mean_is_given": "600 to 625 °C", "C left in broken ligands by its first dose": [0, 0, 3.6, 10, 9.4, 5.2, 0.21], "at_200_°C_where_the_cycles_give_no_growth": {"left_on_each_nm2": {"CH*": 3.1, "N*": 2.0, "O*": 1.8, "CH2*": 1.4}, "most_limiting_step": "dmap* → CH3N(CH3)CH2C(CH3)O* + H*, in the dose and purge of Ni(dmap)2. Made ten times faster both ways, it raises the growth a few cycles later from 0.036 to 0.24, the most of 16 tried that pile up no residue. Over the last 20 of 200 more cycles the mean growth is 0.12 with that haste, and 0.045 without."}}, "optB88-vdW": {"outcomes": {"50 to 125 °C": "no growth of Ni2Al3, with solid Al2O3 favoured", "150 to 175 °C": "no growth of Ni2Al3, with solid C favoured", "200 to 400 °C": "self-limited growth, off the film's composition, with solid C favoured", "425 °C": "unlimited growth, off the film's composition, with solid C favoured; the precursor by itself deposits more if its residues can form Ni3C (which is unstable to its elements at 300 °C, and so stands for an impure film)", "450 °C": "no growth of Ni2Al3, with solid C favoured; the co-reactant by itself, from the clean face, goes on depositing its own metal", "475 to 500 °C": "no growth of Ni2Al3, with solid Al2O3 favoured; the co-reactant by itself, from the clean face, goes on depositing its own metal", "525 °C": "no growth of Ni2Al3, with solid Al2O3 favoured", "550 to 575 °C": "self-limited growth, off the film's composition, with solid Al2O3 favoured", "600 to 625 °C": "self-limited growth, with solid Al2O3 favoured", "650 °C": "self-limited growth, with solid Al2O3 favoured; a dose converts or removes nearly all of the main solid within reach, so the amounts may depend on that assumed depth"}, "°C": [100, 150, 200, 250, 300, 350, 400], "Ni in a cycle": [0, 0.022, 0.45, 5.1, 12, 0.56, 1.4], "Al in a cycle": [-0.022, 0, 0.0059, 0.11, 0.2, 0.028, 0.035], "Ni from the precursor alone, with no sink for its carbon": [0, 0.061, 0.0075, 0.12, 0.025, 0.024, 0.13], "the same if its residues can form solids": [0, 0.061, 0.0075, 0.11, 0.029, 0.024, 0.19], "Ni from the precursor alone, if its residues can form solids, and its carbon graphite, with no barrier": [0, 0.061, 0.023, 0.79, 0.03, 0.024, 0.19], "atoms a nm² in a cycle with longer doses of Ni(dmap)2": {"200 °C, where a longer dose's amounts are still changing": {"times as long": [1, 10, 100], "Ni": [0.45, 1.6, 5.7], "Al": [0.0059, 0, 0]}, "225 °C, where a longer dose's amounts are still changing": {"times as long": [1, 10, 100], "Ni": [1.7, 5.6, 9.6], "Al": [0.058, 0.013, 0]}, "250 °C, where a longer dose's amounts are still changing": {"times as long": [1, 10, 100], "Ni": [5.1, 10, 12], "Al": [0.11, 0, 0]}, "350 °C, where a longer dose's amounts are still changing": {"times as long": [1, 10, 100], "Ni": [0.56, 1.4, 3.9], "Al": [0.028, 0, 0]}, "375 °C, where a longer dose's amounts are still changing": {"times as long": [1, 10, 100], "Ni": [1.1, 2.7, 7.5], "Al": [0.036, 0, 0]}, "400 °C, where a longer dose's amounts are still changing": {"times as long": [1, 10, 100], "Ni": [1.4, 3.6, 9.4], "Al": [0.035, 0.0058, 0]}}, "atoms a nm² in a cycle with longer doses of Al(N(CH3)2)3": {"325 °C, where a longer dose's amounts are still changing": {"times as long": [1, 10, 100], "Ni": [3.6, 6.5, 11], "Al": [0.58, 5.3, 17]}, "350 °C, where a longer dose's amounts are still changing": {"times as long": [1, 10, 100], "Ni": [0.56, 1.1, 4.0], "Al": [0.028, 0.33, 5.9]}, "375 °C, where a longer dose's amounts are still changing": {"times as long": [1, 10, 100], "Ni": [1.1, 1.1, 2.0], "Al": [0.036, 0.3, 1.2]}, "400 °C, where a longer dose's amounts are still changing": {"times as long": [1, 10, 100], "Ni": [1.4, 1.4, 1.6], "Al": [0.035, 0.28, 0.73]}}, "still_changing_in_the_last_cycle": "100 to 175 and 250 to 525 °C", "earlier_cycles_that_did_grow_where_the_last_doesn't,_if_ten_or_more": {"150 °C": 19, "175 °C": 19}, "C left in broken ligands by its first dose": [0, 0, 6.9, 11, 9.9, 5.0, 0.76], "at_175_°C_where_the_cycles_give_no_growth": {"left_on_each_nm2": {"Ni*": 12, "CH2*": 4.7, "O*": 3.6, "N*": 1.3}, "most_limiting_step": "dmap* → CH3N(CH3)CH2C(CH3)O* + H*, in the dose and purge of Ni(dmap)2. Made ten times faster both ways, it raises the growth a few cycles later from 0.12 to 0.2, the most of 11 tried that pile up no residue. Over the last 20 of 200 more cycles the mean growth is 0.16 with that haste, and 0.092 without."}}, "RPBE": {"outcomes": {"50 to 75 °C": "no growth of Ni2Al3", "100 °C": "self-limited growth, off the film's composition", "125 °C": "self-limited growth", "150 to 300 °C": "no growth of Ni2Al3, with solid C favoured", "325 °C": "unlimited growth, off the film's composition, with solid C favoured", "350 to 450 °C": "unlimited growth, with solid C favoured", "475 °C": "unlimited growth, with solid Al2O3 favoured; the co-reactant by itself, from the clean face, goes on depositing its own metal", "500 °C": "unlimited growth, off the film's composition, with solid C favoured; the co-reactant by itself, from the clean face, goes on depositing its own metal", "525 °C": "unlimited growth, off the film's composition, with solid C favoured", "550 to 650 °C": "unlimited growth, off the film's composition"}, "°C": [100, 150, 200, 250, 300, 350, 400], "Ni in a cycle": [1.0, 0, 0, 0, 0, 3.1, 9.4], "Al in a cycle": [1.0, 0, 0, 0, 0, 3.7, 12], "Ni from the precursor alone, with no sink for its carbon": [0, 0, 0.21, 1.9, 16, 160, 1100], "Ni from the precursor alone, if its residues can form solids, and its carbon graphite, with no barrier": [0, 0, 0.21, 2.0, 17, 170, 1200], "still_changing_in_the_last_cycle": "100, 325 and 525 to 650 °C", "earlier_cycles_that_did_grow_where_the_last_doesn't,_if_ten_or_more": {"150 °C": 17}, "where_the_layer_swings_from_cycle_to_cycle_so_that_the_last_ones'_mean_is_given": "125 and 400 to 500 °C", "C left in broken ligands by its first dose": [0, 0, 0.014, 0.62, 0.056, 0.012, 0.0064], "at_75_°C_where_the_cycles_give_no_growth": {"left_on_each_nm2": {"Ni(dmap)*": 2.5, "H*": 1.4, "Ni*": 1.1, "Al(N(CH3)2)3*": 0.39}}}, "rev-vdW-DF2, if every adsorbate crowds every other": {"50 to 150 °C": "no growth of Ni2Al3, with solid Al2O3 favoured", "175 °C": "no growth of Ni2Al3, with solid C favoured", "200 °C": "no growth of Ni2Al3, with solid AlN favoured", "225 °C": "no growth of Ni2Al3, with solid C favoured", "250 to 275 °C": "unlimited growth, off the film's composition, with solid C favoured", "300 to 325 °C": "self-limited growth, off the film's composition, with solid C favoured", "350 °C": "self-limited growth, off the film's composition", "375 °C": "no growth of Ni2Al3", "400 °C": "no growth of Ni2Al3, with solid Al2O3 favoured", "425 to 650 °C": "no growth of Ni2Al3, with solid Al2O3 favoured; the co-reactant by itself, from the clean face, goes on depositing its own metal"}}, "one_simulated_cycle": {"about": "Cycle 100 of rev-vdW-DF2's simulation at 275 °C, on each nm². Only the largest amounts are given.", "doses": [{"dose": "Ni(dmap)2", "gases_given_off_less_taken_up": {"CH3N(CH3)CH2C(CH3)O(g)": 31, "H2(g)": 16, "Ni(dmap)2(g)": -16, "CH3NCH2(g)": 0.16, "Al(N(CH3)2)2(dmap)(g)": 0.034, "CH3CHCHN(CH3)CH3(g)": 0.009, "Hdmap(g)": 0.0051}, "left_after_its_purge": {"Ni*": 12, "O*": 3.7, "CH*": 3.2, "Al(N(CH3)2)3*": 1.2, "N*": 0.6, "CH2*": 0.088}, "change_in_solids": {"Ni(s)": 16}}, {"dose": "Al(N(CH3)2)3", "gases_given_off_less_taken_up": {"CH3NCH2(g)": 1.1, "H2(g)": 0.6, "[Al(N(CH3)2)3]2(g)": -0.35, "Al(N(CH3)2)2(dmap)(g)": 0.1, "Al(N(CH3)2)3(g)": 0.055, "AlH(N(CH3)2)2(g)": 0.027}, "left_after_its_purge": {"Ni*": 12, "O*": 3.7, "CH*": 3.2, "Al(N(CH3)2)3*": 1.5, "N*": 0.6}, "change_in_solids": {"Ni(s)": -1.1, "Ni3Al(s)": 0.38}}, {"dose": "H2", "gases_given_off_less_taken_up": {"CH3NCH2(g)": 0.32, "H2(g)": 0.077}, "left_after_its_purge": {"Ni*": 12, "O*": 3.7, "CH*": 3.1, "Al(N(CH3)2)3*": 1.4, "N*": 0.6, "CH2*": 0.14}, "change_in_solids": {"Ni(s)": -0.32, "Ni3Al(s)": 0.11}}], "atoms_still_piling_up_in_each_cycle": {"O": 0.009}}, "simulated_window_up_to_400_°C": {"rev-vdW-DF2": "none", "r²SCAN+rVV10": "none", "optB88-vdW": "none", "RPBE": "125 °C", "agreement": "The functionals disagree on whether there is one.", "rev-vdW-DF2, if every adsorbate crowds every other": "none", "what the precursor's own deposition leaves of each window if its carbon can also become graphite with no barrier": {"RPBE": "125 °C"}, "self-limited growth, without the window's other conditions": {"rev-vdW-DF2": "200 to 250 and 325 to 375 °C", "r²SCAN+rVV10": "225 to 350 and 400 °C", "optB88-vdW": "200 to 400 °C", "RPBE": "100 to 125 °C"}}}